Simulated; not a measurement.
{"formula": "Mg2InSn2", "space_group": "Cmmm", "property": "orbital make-up of the electronic states", "method": {"name": "r²SCAN, with Löwdin's projections of the states", "program": "our DFT code", "known_error": "In our tests on 61 crystals, our DFT code and VASP agreed within 0.05 eV on a centre and 1 point on a share nine times in ten, but another choice of orbitals often changes a share by 10 to 60% of itself, and typically moves a centre by 0.1 eV, or by 0.3 for an early metal's d and 0.7 for a metal's p."}, "notes": ["Our DFT code projects the states on free atoms' orbitals, made orthogonal by Löwdin's method, and our own script averages over energy, so counts and shares are approximate.", "A shell's centre is the mean energy of the middle 80% of its filled states, over all its element's atoms, and its marks are the means around their 10% and 90% points. Its count includes its share of the bonds, so a formally empty shell has one too.", "Energies are from the Fermi level, and states are counted down to −17 eV. A shell may have gaps between its marks, so its centre is a mean and needn't be a level. Weight in a distant band can pull a mark far out, and the centre too.", "Densities of states are of both spins, and are converged to about 5%, except beside narrow peaks and in dips. Those at the Fermi level are averaged over about 0.1 eV, so beside a steep edge they take in its tail.", "The rest of the states lies in shells that aren't named, such as most elements' outer s, or in no orbital, as between the atoms. Most metals' empty p shells aren't projected on, so their neighbours' counts and shares take in part of that weight.", "These states are calculated without spin–orbit coupling, which would split In 5p and Sn 5p.", "The remaining notes are on the crystal's structure and ground state.", "r²SCAN puts grey tin, the reference for Sn, about 0.1 eV per atom too far below white tin, the metal (against the real difference in Mehl et al., arXiv:2010.07168). So a metal's formation energy can be about 0.1 eV too high for each Sn atom, as our fit to measured intermetallics also finds, with a wide scatter. That changes its energy above the hull only where elemental Sn is a competing phase."], "values": {"filled_shells": {"In 5s": {"electrons_per_atom": 1.4, "centre_eV": -5.32, "lower_mark_eV": -8.6, "upper_mark_eV": -1.4}, "In 5p": {"electrons_per_atom": 2.4, "centre_eV": -2.96, "lower_mark_eV": -8.0, "upper_mark_eV": -0.5}, "Sn 5s": {"electrons_per_atom": 1.6, "centre_eV": -7.18, "lower_mark_eV": -9.7, "upper_mark_eV": -2.5}, "Sn 5p": {"electrons_per_atom": 3.2, "centre_eV": -2.83, "lower_mark_eV": -6.6, "upper_mark_eV": -0.6}}, "states_at_the_fermi_level_per_eV_per_atom": 0.39, "mean_states_per_eV_per_atom_in_ranges_from_the_fermi_level": {"−1.5 to 0 eV": 0.41, "−0.3 to 0 eV": 0.38, "0 to 0.3 eV": 0.41, "0 to 1.5 eV": 0.41}, "shares_at_the_fermi_level_percent": {"Sn 5p": 48, "In 5p": 25, "Sn 5s": 7, "In 5s": 5, "the rest": 16}, "states_at_the_fermi_level_per_eV_per_atom_of_its_element": {"In 5s": 0.092, "In 5p": 0.48, "Sn 5s": 0.064, "Sn 5p": 0.47}}, "structure": {"cell": {"a": 4.453, "b": 13.355, "c": 4.315}, "sites": [["Mg", "4i", 0, 0.3382, 0], ["In", "2c", 0.5, 0, 0.5], ["Sn", "4j", 0, 0.1617, 0.5]], "relaxed_in": "r²SCAN", "starting_structure": "a calculated one from the Alexandria database"}, "ground_state": {"method": "r²SCAN", "program": "our DFT code", "energy_above_hull_meV_per_atom": 121, "magnetic_order": "none"}, "notes_on_the_results": {"notes": ["Within 1.5 eV of the Fermi level the density of states, per eV and atom and averaged over about 0.1 eV, is highest (0.46) at the lower end of that range. Within 1.5 eV of the Fermi level it is lowest (0.37) at −0.65 eV.", "The remaining notes are on the crystal's structure and ground state.", "Another structure of this formula, one from Alexandria in space group P4/mbm, lies 33 meV per atom below the crystal."]}, "run_times": {"this_property": ["Our DFT code, r²SCAN single point with density of states (5 atoms, 648 k-points, 3,840-point k-mesh for the density of states): 16 s on 16 vCPUs (Intel Xeon)."]}}